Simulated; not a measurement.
{"series": "Films of YCo2B2 (space group I4/mmm) with diffuse faces", "what_changes": "the face and the current's direction", "about": "These values are gathered from the members' own records, and the series may have further members that aren't given here. A pair of members is compared in the methods that have both. The methods disagree on it if two put it in opposite orders, each by more than any stated margin, and it's otherwise too close to tell if one is within that margin. Signs are counted likewise. A percentage is null where the mean size is within the margin. Agreement between methods doesn't show that they're right.", "quantities": [{"quantity": "the resistivity at 10 nm and 295 K, in µΩ cm", "methods_and_checks": ["Plane-wave PAW DFT, on perfect crystals, each at its functional's own 0 K lattice. Each film or square line is a flawless single crystal at 295 K, with the bulk's bands, and with walls that are assumed to scatter every electron diffusely. Grain boundaries, liners, surface states and confinement are left out, so the narrowest widths only show that model's limit. It's solved in the relaxation-time approximation, in which each state takes the transport time of the nearest patch of the Fermi surface in the bulk's full Boltzmann solution for scattering by phonons. A mean is over 192 evenly spread orientations, as for long grains in series. This model passed its lab check on elemental metals' films. With diffuse faces the main method differed from 16 measured rises in resistivity of thin single-crystal films, of 6 elemental metals and nearly all from one laboratory, by 39% on average (12 too low), where our limit for passing is 50%, and gave about half of the one magnet's. It differed from 12 less certain values by a factor of 1.5 on average. An earlier study of this model missed a stricter limit on more films. Lines are unchecked. No compound has a firm check. The indices count a conventional cell whose a, b and c are 3.53, 3.53 and 9.42 Å."], "members": [{"member": "(001), with the current along [100]", "r²SCAN": 26.0, "PBEsol": 25.7, "RPBE": 26.9, "r²SCAN with spin–orbit coupling": 26.2}, {"member": "(001), with the current at right angles to [100]", "r²SCAN": 26.0, "PBEsol": 25.7, "RPBE": 26.9, "r²SCAN with spin–orbit coupling": 26.2}, {"member": "(100), with the current along [010]", "r²SCAN": 20.0, "PBEsol": 19.5, "RPBE": 20.9, "r²SCAN with spin–orbit coupling": 20.1}, {"member": "(100), with the current at right angles to [010]", "r²SCAN": 13.6, "PBEsol": 11.4, "RPBE": 13.5, "r²SCAN with spin–orbit coupling": 13.7}, {"member": "(110), with the current along [1-10]", "r²SCAN": 25.6, "PBEsol": 24.6, "RPBE": 26.5, "r²SCAN with spin–orbit coupling": 25.7}, {"member": "(110), with the current at right angles to [1-10]", "r²SCAN": 15.0, "PBEsol": 12.7, "RPBE": 14.9, "r²SCAN with spin–orbit coupling": 15.1}, {"member": "(101), with the current along [010]", "r²SCAN": 21.9, "PBEsol": 21.8, "RPBE": 23.0, "r²SCAN with spin–orbit coupling": 22.0}, {"member": "(101), with the current at right angles to [010]", "r²SCAN": 15.4, "PBEsol": 13.6, "RPBE": 15.5, "r²SCAN with spin–orbit coupling": 15.5}, {"member": "(111), with the current along [1-10]", "r²SCAN": 24.9, "PBEsol": 23.9, "RPBE": 25.8, "r²SCAN with spin–orbit coupling": 25.0}, {"member": "(111), with the current at right angles to [1-10]", "r²SCAN": 15.0, "PBEsol": 12.8, "RPBE": 14.9, "r²SCAN with spin–orbit coupling": 15.1}], "agreement": {"margin": 0.2, "all methods": {"on_each_member's_sign": {"agree": 10, "disagree": 0}, "on_each_pair's_order": {"agree": 43, "disagree": 0, "too_close_to_tell": 2}}, "PBEsol against r²SCAN": {"on_each_member's_sign": {"agree": 10, "disagree": 0}, "on_each_pair's_order": {"agree": 43, "disagree": 0, "too_close_to_tell": 2}, "mean_difference": -1.17, "mean_absolute_difference_as_percent_of_the_mean_size": 5.8, "mean_absolute_difference_in_changes_between_members_as_percent_of_their_mean_size": 17.1}, "RPBE against r²SCAN": {"on_each_member's_sign": {"agree": 10, "disagree": 0}, "on_each_pair's_order": {"agree": 43, "disagree": 0, "too_close_to_tell": 2}, "mean_difference": 0.54, "mean_absolute_difference_as_percent_of_the_mean_size": 2.9, "mean_absolute_difference_in_changes_between_members_as_percent_of_their_mean_size": 9.3}, "r²SCAN with spin–orbit coupling against r²SCAN": {"on_each_member's_sign": {"agree": 10, "disagree": 0}, "on_each_pair's_order": {"agree": 43, "disagree": 0, "too_close_to_tell": 2}, "mean_difference": 0.12, "mean_absolute_difference_as_percent_of_the_mean_size": 0.6, "mean_absolute_difference_in_changes_between_members_as_percent_of_their_mean_size": 0.6}}}]}